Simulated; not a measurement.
{"formula": "HgCd2Se2S", "space_group": "Cmc2_1", "property": "point defect", "of": {"defect": "interstitial H"}, "method": {"name": "r²SCAN+rVV10 supercell at one k-point, searched from several starting structures in PBEsol, corrected for its size, and set against HSE06's band edges", "program": "VASP 6.6.1, with our DFT code for the band edges and the permittivity, and pydefect 0.10.1 for the correction", "known_error": "Hydrogen's levels were 0.07 eV from measured ones on average in eight semiconductors; formation energies were 0.5 eV off for Schottky and Frenkel pairs, nearly all in halides, and a like calculation of neutral oxygen vacancies was 0.8 eV off."}, "notes": ["Charges from +1 to −1 were calculated, in a supercell of 48 atoms whose images lie 10.2 Å apart. There, at one mean-value k-point, away from Γ, VASP relaxed eleven defect structures with PBEsol, and then, with r²SCAN+rVV10, the best at each charge that the defect held. A relaxation stops, often at its first step in the second functional, once it is predicted to gain under 4 meV more in the first or 8 meV in the second, and that gain is counted. One that runs out of steps may have up to 50 meV left. The size correction (after Kumagai and Oba) uses a static permittivity of 11.9 to 12.7 by axis.", "H₂ is taken as no richer than at 1000 K and 1 bar, and all else is at 0 K. Steam and hydrogen's other gaseous compounds are counted only as solids at 0 K, so in a crystal that hydrogen reduces easily the true formation energy is higher.", "Only its likeliest places were calculated, so a lower one may have been missed. Only the nearest neighbours are listed, so longer bonds may be left out.", "The remaining notes are on the crystal's structure and ground state.", "Without spin–orbit coupling, a narrow gap in r²SCAN+rVV10 of a compound of Sb, Te, Hg or Tl can be too wide as well as too narrow."], "values": {"host_band_gap_eV": 1.2, "stable_charges": [1, 0], "transition_levels": [{"charges": "+1/0", "above_valence_band_eV": 1.19, "below_conduction_band_eV": 0.01, "kind": "shallow donor"}], "formation_energy_with_fermi_level_at_valence_band_top_eV": {"+1": 0.43, "0": 1.62, "-1": 3.59}, "formation_energy_with_fermi_level_in_mid_gap_eV": 1.03, "growth_for_these_energies": {"favours_the_defect": "most", "chemical_potentials_from_elements_at_0_K_eV": {"H": -0.71}, "in_equilibrium_with": ["H₂ gas at 1000 K and 1 bar"]}}, "structure": {"cell": {"a": 12.792, "b": 7.381, "c": 6.971}, "sites": [["Hg", "4a", 0, 0.1589, 0], ["Cd", "8b", 0.162, 0.328, 0.4823], ["Se", "8b", 0.166, 0.3331, 0.8616], ["S", "4a", 0, 0.1644, 0.3664]], "relaxed_in": "r²SCAN+rVV10", "starting_structure": "a calculated one from the Alexandria database"}, "ground_state": {"method": "r²SCAN+rVV10", "program": "our DFT code", "energy_above_hull_meV_per_atom": 29, "magnetic_order": "none"}, "notes_on_the_results": {"notes": ["Aligned by the mean electrostatic potential, HSE06's valence-band top lies 0.29 eV below r²SCAN+rVV10's, and its conduction-band bottom 0.26 eV above r²SCAN+rVV10's, whose gap is 0.64 eV with the supercell's settings. These values leave out spin–orbit coupling, which narrows the ground state's gap by 0.07 eV. Unless it is said below, a deep level stays put while those edges move, so its depth changes by that edge's shift.", "The level (+1/0) is shallow: no deeper state of its electron was found by a search that began in PBEsol, and a hydrogen-like model with a calculated band mass of 0.094 free-electron masses binds it by under 0.01 eV. No negative state was found to be stable in the gap (though the crossing (+1/−1) lies only 0.38 eV inside the conduction band).", "At a charge of +1, it has 1 S at 1.35 Å.", "At a charge of −1 it or the atoms near it can rearrange, but the best such structure that was found misses being stable by 0.77 eV where it comes nearest: it has 2 Cd at 1.94 Å."]}, "run_times": {"this_property": ["Our DFT code, r²SCAN single point, 2 runs (12 atoms): 11 s (36 k-points) and 65 s (120 k-points) on 4 vCPUs.", "Our DFT code, r²SCAN single point with band energies (12 atoms, 72 k-points, bands at 84 k-points): 24 s on 16 vCPUs (AMD EPYC).", "Our DFT code, r²SCAN single point with band energies, 2 runs (12 atoms, bands at 4 k-points): 29 s (64 k-points) and 42 s (72 k-points) on 4 vCPUs.", "Our DFT code, HSE06 single point (12 atoms, 60 k-points): 2.4 min on 16 vCPUs (AMD EPYC).", "Our DFT code, r²SCAN DFPT Γ-point phonons, permittivity and Born charges with their ground state (12 atoms, 120 k-points, further k-points of its own for the field's response): 3.2 min on 16 vCPUs (AMD EPYC).", "pydefect, finite-size charge corrections, 11 runs: 2 s each on 4 vCPUs, summing to 22 s.", "Its runs, timed or not, include those on the perfect crystal, and any on an element, but not those behind its hull of competing phases."]}}